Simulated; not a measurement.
{"formula": "Sn0.879Zr0.121Se2", "space_group": "P-3m1", "property": "random alloy", "of": {"alloy": "Sn1-xZrxSe2", "x": 0.121}, "method": {"name": "r²SCAN+rVV10 on a special quasirandom cell of 99 atoms, at 0 K and without the entropy of mixing; the gap is HSE06's without spin–orbit coupling, self-consistent on one k-point, plus what a dense mesh adds in the end members, and with degenerate band edges averaged", "program": "The DFT code, and icet 4.0 for the arrangement", "known_error": "In our tests on 150 semiconductors to which it gave 1 to 4 eV, HSE06 missed the measured gap by 0.3 eV on average, and was up to about 1 eV too narrow in ionic ones."}, "notes": ["The gap with spin–orbit coupling is HSE06's, less the 0.02 eV that the coupling takes from the end members' gaps in r²SCAN+rVV10, in proportion.", "In our tests two codes' mixing energies differed by up to 1.3 meV per atom, which here would be 0.04 eV in the interaction parameter.", "The cell holds only 4 Zr atoms, so it is a rough stand-in for a random alloy.", "The distances are means over each shared site's 6 nearest atoms.", "Coordinates of k are in the reciprocal axes of the conventional cell."], "caution": "Some of these results are doubtful; see the notes after them.", "structure": {"cell": {"a": 3.825, "c": 6.246}, "sites": [[{"Sn": 0.879, "Zr": 0.121}, "1a", 0, 0, 0], ["Se", "2d", "1/3", "2/3", 0.2525]], "relaxed_in": "r²SCAN+rVV10", "starting_structure": "one between the relaxed SnSe2 and ZrSe2, both begun in the structure of SnSe2, which is a measured one from the Crystallography Open Database"}, "values": {"band_gap_eV": 1.08, "band_gap_with_spin_orbit_eV": 1.06, "gap_type": null, "bowing_at_this_x_eV": null, "end_members_gaps_in_this_structure_eV": {"SnSe2": 1.3, "ZrSe2": 0.96}, "mixing_energy_meV_per_atom": 22.2, "interaction_parameter_eV_per_shared_site": 0.624, "formation_energy_eV_per_atom": -0.558, "density_g_per_cm3": 5.73, "volume_Å3_per_atom": 26.38, "volume_above_vegards_law_percent": 0.6, "mean_nearest_neighbour_distances_Å": {"Sn–Se": 2.71, "Zr–Se": 2.72}}, "ground_state": {"method": "r²SCAN+rVV10", "program": "dft", "energy_above_hull_meV_per_atom": 22}, "notes_on_the_results": {"notes": ["The conduction bottom has only 46% of its weight near k = (0, 0.47, 0.35), unlike an end member's, so the gap counts as neither direct nor indirect. It may be narrower in a larger cell.", "The bowing has no value, since a band edge is unlike the end members'. Taken as they stand, the gaps would give 1.89 eV.", "That figure is of the gap from near k = (0.08, 0.08, 0) to near k = (0, 0.47, 0.35), which is 1.30 eV in SnSe2 and 1.13 in ZrSe2.", "The structure is the supercell's average, in SnSe2's symmetry, and the atoms lie up to 0.14 Å from its sites. A learned potential took the relaxation's first steps, and DFT finished it.", "The formation energy is relative to grey Sn, ω-Zr (lower in r²SCAN+rVV10 than its usual form) and trigonal Se."]}, "run_times": {"this_property": ["r²SCAN+rVV10 single point, 2 runs (3 atoms): 3 s (196 k-points) and 4 s (144 k-points, spin-polarised) on 4 vCPUs.", "r²SCAN+rVV10 relaxation, 2 runs (3 atoms): 6 s (144 k-points, 6 steps) and 9 s (576 k-points, 4 steps) on 4 vCPUs.", "r²SCAN+rVV10 single point with band energies, 3 runs (3 atoms, 320 k-points): from 4 s (bands at 36 k-points) to 5 s (bands at 62 k-points) on 4 vCPUs, summing to 14 s.", "r²SCAN+rVV10+SOC single point with band energies (3 atoms, 196 k-points, bands at 13 k-points): 6 s on 4 vCPUs (Intel Xeon 6975P-C).", "The learned potential PET-MAD, first guess at the structure, which DFT may not use (3 atoms): 11 s on 4 vCPUs (AMD EPYC).", "r²SCAN+rVV10 single point, 6 runs (3 atoms): from 6 s (144 k-points, spin-polarised) to 10 s (264 k-points) on 4 vCPUs, summing to 45 s.", "r²SCAN+rVV10 relaxation, 4 runs (3 atoms): from 5 s (144 k-points, 2 steps) to 13 s (288 k-points, 7 steps) on 4 vCPUs (Intel Xeon), summing to 36 s.", "r²SCAN+rVV10 relaxation (99 atoms, 2×2×2 k-mesh, 7 steps): 7.8 min on 16 vCPUs (Intel Xeon).", "r²SCAN+rVV10 single point with band energies, 5 runs (3 atoms): from 5 s (320 k-points, bands at 12 k-points) to 8 s (320 k-points, bands at 190 k-points) on 4 vCPUs (Intel Xeon), summing to 31 s.", "r²SCAN+rVV10 single point with band energies (99 atoms, 1 k-point, bands at 17 k-points): 6.3 min on 16 vCPUs (Intel Xeon).", "The learned potential PET-MAD, relaxations of the shaken end members, with the choice of their supercell (99 atoms): 61 s on 4 vCPUs (AMD EPYC).", "HSE06 single point with band energies, 4 runs (3 atoms, bands at 7 k-points): from 14 s to 26 s (both of those: 33 k-points) on 16 vCPUs (Intel Xeon), summing to 72 s.", "icet and the learned potential PET-MAD, search for a special quasirandom structure, and its relaxation to start DFT from (99 atoms): 47 s on 4 vCPUs (AMD EPYC).", "r²SCAN+rVV10+SOC single point with band energies, 2 runs (3 atoms, 33 k-points, bands at 7 k-points): 10 to 11 s each on 4 vCPUs (Intel Xeon).", "HSE06 single point with unfolded bands (99 atoms, 1 k-point, bands at 7 k-points): 86 min on 32 vCPUs (Intel Xeon).", "Together these used 50 vCPU-hours.", "Of these, the runs added for a random alloy's supercell (methods run: r²SCAN+rVV10, a learned potential, HSE06, r²SCAN+rVV10+SOC) used 50 vCPU-hours.", "A calculation may also rest on runs that weren't added for it.", "Its runs, timed or not, include those on its pure end members."]}}